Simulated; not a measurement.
{"formula": "CaNi4Ir2", "space_group": "I4/mmm", "property": "electric field gradients and quadrupole couplings", "method": {"name": "r²SCAN", "program": "dft", "known_error": "In our tests on 74 crystals, none a known magnet or with a U, 83 quadrupole couplings lay typically 10% from the measured ones, but small ones can be far off, and in four salts with nearly degenerate d orbitals Fe's Mössbauer splittings were mostly 1.6 to 3 times too large."}, "notes": ["Spin–orbit coupling is left out, which can move the gradients at and beside Ir. In our tests it moved some heavy elements' by next to nothing, and Bi's in Bi₂Se₃ by over half.", "The gradients are those of the magnetic state, whose order, uneven filling of the orbitals or slight distortion can give a site a gradient or an asymmetry that the structure's symmetry forbids."], "caution": "Some of these results are doubtful; see the notes after them.", "structure": {"cell": {"a": 6.167, "c": 5.057}, "sites": [["Ca", "2a", 0, 0, 0], ["Ni", "8h", 0.3069, 0.3069, 0], ["Ir", "4d", 0, 0.5, 0.25]], "relaxed_in": "r²SCAN", "starting_structure": "a calculated one from the Alexandria database"}, "values": {"sites": null}, "ground_state": {"method": "r²SCAN", "program": "dft", "energy_above_hull_meV_per_atom": 102, "magnetic_order": "antiferromagnetic", "kind_of_order_is_decided_in_this_method": false}, "notes_on_the_results": {"notes": ["The gradients are for atoms at rest. Vzz is the tensor's principal value of largest size, in 10²¹ V/m², and η its asymmetry. C_Q is the size of eQVzz/h, for ¹⁹¹Ir, which has spin 3/2 and Q = +816 mb (Stone, IAEA, INDC(NDS)-0833, 2021). None is given as a value, since a gradient at Ir didn't settle.", "The gradient at Ir didn't settle, since its Vzz of about +0.20 changes by 0.12 on a coarser mesh of k-points.", "Vzz at other sites: Ca +0.68, Ni +1.02.", "At another element's site that isn't called unsure, a coarser mesh of k-points may change the gradient by up to a quarter, or by 0.04 × 10²¹ V/m² where it is small.", "The remaining notes are on the crystal's structure and ground state.", "The magnetic order is undecided, since the lowest states are too close to rank with confidence. Only some starts reach its moments, and DFT often gives such a metal moments that the real one lacks, so this one's may not be real.", "Spin–orbit coupling takes the ground state's largest spin moment from 0.33 to 0.23 μB."]}, "run_times": {"this_property": ["r²SCAN single point with electric field gradients, 2 runs (14 atoms, spin-polarised, 800 eV cutoff): 38 s (448 k-points) and 1.8 min (1,008 k-points) on 16 vCPUs."]}}